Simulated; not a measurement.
{"property": "core-level binding energies and their shifts (XPS)", "surface": "bare GaAs(110)", "species": "What this step leaves on the surface.", "step": "Dissociative adsorption, on bare GaAs(110): Ti(NMe₂)₄ dissociates at its bond to NMe₂", "equation": "Ti(NMe₂)₄ → Ti(NMe₂)₃* + NMe₂*", "notation": "A star marks what is bound to the surface. NMe₂ is dimethylamido.", "molecules": ["Ti(NMe₂)₄, tetrakis(dimethylamido)titanium (TDMAT)"], "structure_from": "r²SCAN+rVV10 in our DFT code relaxed it, after a search with a learned potential. In that functional the step's energy is -1.36 eV, where a negative one is downhill. That doesn't show that the step occurs, and the product may have lower forms.", "series": ["Core levels after a step on several surfaces: Ti(NMe₂)₄ dissociates at its bond to NMe₂, changing the surface", "Core levels after a step on bare GaAs(110): M(NMe₂)₄ dissociates at its bond to NMe₂, changing the central atom M", "Core levels after a step on bare GaAs(110): TiL₄ dissociates at its bond to L, changing the ligand L"], "slab": "The slab was cut from the bulk crystal, with 5 atomic layers and a bare, relaxed back. The lowest 2 are held. Here its cell has 30 Ga, 30 As, Ti, 8 C, 4 N and 24 H in all, on 1.35 nm², which makes 0.74 of the added species per nm².", "definition": "A binding energy is the energy that takes one electron out of that atom's core shell, with the other electrons relaxed and the nuclei held, as in the main line of an X-ray photoelectron spectrum (XPS). It counts from the clean face's vacuum level, with the substrate's own lines held where they are on the clean face, as spectra are aligned in practice. A measured spectrum counts from the sample's Fermi level, and so lies several eV lower, so it's the distances between the lines here, the substrate's included, that compare with one. A shift is this line less the other, so that a positive one is a higher binding energy. Its initial-state part is the change in the depth of the shell's Kohn–Sham level without a hole, and its final-state part is the rest, which is negative where the hole is better screened. Satellites, multiplets and vibrations are left out.", "method": "Plane-wave PAW DFT in VASP 6.6.1, in r²SCAN, HSE06 and PBEsol, all on that one structure, with a cutoff of 450 eV, real-space projectors, Gaussian smearing of 0.05 eV, a shifted 2×2 mesh, and the Coulomb kernel cut off across the vacuum. The PAW files are Ga_d, As_GW, Ti_sv, C, N_GW and H. Each energy is the difference of two self-consistent total energies, with and without the hole (ΔSCF). The hole is spherical and has no spin, and the rest of the core is frozen. The runs have no spin. The electron leaves the slab. Our own classical correction turns the thin slab, with a hole in every cell, into a thick solid with one hole. It treats the hole as a charge in a layered dielectric (after Komsa and Pasquarello, Phys. Rev. Lett. 110, 095505, 2013), whose permittivity is the slab's own answer to a field in r²SCAN. With a hole the bands' fillings are held, with few or no empty bands, so VASP's warnings of too few bands and of their order are expected. The energy is minimised until a step gains under 3 meV, or for at most 16 steps (twice, if those still gain over 30), in PBEsol from the ground state's orbitals, and then in each other functional from the last one's. That aims at the state which grows out of the ground state, though where the hole pulls an empty level down, electrons can drift into it. HSE06 took one point of that mesh, plus r²SCAN's change from there to the whole mesh. Charges are Bader's, from critic2, and count the hole's own. They're only a rough guide to a shift, since a hole makes its atom's basin swell, and the border between two atoms of one element moves easily. So a species' gain of Bader electrons overstates what the hole draws from the slab, most of all where its atom is bonded to the surface. A bond here is a distance within about 0.4 Å of the sum of two covalent radii.", "scale": "The calculation gives only differences, so each functional is made to match one measured line of each element, which no shift depends on: Ti 2p3/2 at 453.8 eV from the Fermi level in titanium (as given by the X-Ray Data Booklet), with HSE06 made to match r²SCAN on TiCl4 gas instead; N 1s at 405.52 eV in NH3 gas (as given by Jana and Herbert, 2023); C 1s at 290.84 eV in CH4 gas (as given by Wang and Chong, 2025); Ga 2p3/2 at 1116.4 eV from the Fermi level in gallium (as given by the X-Ray Data Booklet), with HSE06 made to match r²SCAN on GaMe3 gas instead; As 3d5/2 at 41.7 eV from the Fermi level in arsenic (as given by the X-Ray Data Booklet), with HSE06 made to match r²SCAN on AsH3 gas instead. ", "known_errors": "Our lab check was on bare and ended faces of Si, Ge, diamond and SiC, small organic molecules on Si and Ge, and bare III–V faces. r²SCAN missed 31 measured shifts between two lines of one element in one sample by 0.12 eV on average, or 25% of their mean size (HSE06 by 0.12 eV and PBEsol by 0.14 eV), and by 0.6 at most, and had the right sign in 24 of the 25 of 0.2 eV or more. It missed 6 distances between lines of unlike elements by 0.17 eV on average, or 0.06% (HSE06 by 0.16 eV and PBEsol by 0.24 eV), and by 0.3 at most. In a change of those from one species or surface to another it missed by 0.23 eV, or 25% of the changes' mean size. That met our own marks. It had no case like this one, with such a species on this sort of substrate, so these values' errors may be larger. A transition metal's own line in a compound is less sure: r²SCAN missed 6 measured shifts of Ti, Cr, Fe and Co between gases by 0.45 eV on average, or 18% (HSE06 by 0.30 eV). The scale of Ti, Ga and As is set in a metallic crystal, and carries over to other materials less well. On such scales r²SCAN's binding energies of gases were off from measurements by -0.1 to +0.1 eV for Sn, -1.2 to -0.3 eV for Ti, -1.1 to -0.3 eV for Cr, +0.3 to +0.4 eV for Fe and +0.2 to +0.9 eV for Co (at most 0.3%), and no other element was tested. A distance between such a line and another element's has that error too, and shifts between like compounds should be surer. On the molecules by which we chose the PAW files, r²SCAN's shifts differed on average from those of all-electron PySCF, whose whole core relaxes, by 0.09 eV for Ti (3%; 3 molecules; 0.10 eV in the final-state part alone), 0.04 eV for N (1%; 8 molecules; 0.02 eV in the final-state part alone), 0.05 eV for C (1%; 10 molecules; 0.03 eV in the final-state part alone), 0.04 eV for Ga (2%; 4 molecules; 0.29 eV in the final-state part alone) and 0.07 eV for As (3%; 3 molecules; 0.03 eV in the final-state part alone). In tests on a few insulators and semiconductors, a line moved by 0.03 eV on average and 0.16 at most with the holes twice as far apart, at the same coverage (21 holes, in PBEsol); by 0.03 eV on average and 0.10 at most with a thicker slab (9 holes, in PBEsol); by 0.01 eV on average and 0.08 at most with a finer k-mesh (15 holes, in PBEsol); by 0.03 eV on average and 0.13 at most with a cutoff of 600 eV and exact projectors (9 holes, in r²SCAN). Between our thin slabs of one compound, the distance of the substrate's own lines from each other varies by up to about 0.4 eV (0.7 in SrTiO₃). No shift of a surface species from a free molecule was checked against measurements, and such a one also has the error of the face's vacuum level. The lines are for this coverage, and include the field of the species in the other cells. In three PBEsol tests outside metals, a quarter of the coverage moved a line by 0.14 to 0.37 eV, or 14 to 27% of the species' change to the vacuum level. A line also depends on its structure: bonds 0.02 Å shorter moved one molecule's Hf 4f by 0.22 eV.", "substrate": {"about": "Its own lines are of a hole on one atom near the clean slab's middle, which is only 4 Å under its outermost atoms, moved by their initial-state shifts to the mean of that element's atoms there.", "binding_energy_eV": {"Ga 2p3/2": {"r²SCAN": 1121.82, "HSE06": 1121.84, "PBEsol": 1121.66}, "As 3d5/2": {"r²SCAN": 45.7, "HSE06": 45.74, "PBEsol": 45.76}}, "electronic_permittivity_in_the_slab's_middle_in_r²SCAN": 11.5, "change_of_the_vacuum_level_from_the_clean_face's_in_r²SCAN_eV": -1.34}, "lines": [{"line": "Ti 2p3/2", "atom": "Ti1", "which_is": "Ti in C6H18N3Ti, bonded to 3 N, and to As of the surface", "atoms_like_it_with_itself": 1, "bond_lengths_ang": {"N": [1.86, 1.88, 2.12], "surface As": [2.58]}, "height_over_the_clean_face's_outermost_heavy_atom_ang": 1.7, "doubt": "Its energy was slow to settle, probably as electrons drifted into a level that the hole pulls down. So every functional's value may include some or all of that transfer, and a measured line may be split, or lie higher. ", "binding_energy_eV": {"r²SCAN": 460.69, "HSE06": 460.74, "PBEsol": 460.4}, "shifts": [{"from": "free Ti(NMe2)4's Ti bonded to 4 N", "eV": {"r²SCAN": 0.12, "HSE06": 0.17, "PBEsol": 0.09}, "initial-state_part_in_r²SCAN_eV": 2.42, "final-state_part_in_r²SCAN_eV": -2.3}], "in_r²SCAN": {"bader_charge_without_and_with_the_hole_e": [1.88, 1.53], "species'_gain_of_bader_electrons_with_the_hole": 0.66, "correction_for_the_hole's_images_already_included_eV": 2.36}}, {"line": "N 1s", "atom": "N2", "which_is": "N in C6H18N3Ti, bonded to 2 C and Ti, and to Ga of the surface", "atoms_like_it_with_itself": 1, "bond_lengths_ang": {"C": [1.48, 1.49], "Ti": [2.12], "surface Ga": [2.16]}, "height_over_the_clean_face's_outermost_heavy_atom_ang": 1.6, "binding_energy_eV": {"r²SCAN": 403.78, "HSE06": 403.85, "PBEsol": 403.85}, "shifts": [{"from": "free Ti(NMe2)4's N bonded to 2 C and Ti", "eV": {"r²SCAN": 0.94, "HSE06": 0.96, "PBEsol": 0.85}, "initial-state_part_in_r²SCAN_eV": 2.64, "final-state_part_in_r²SCAN_eV": -1.7}], "in_r²SCAN": {"bader_charge_without_and_with_the_hole_e": [-1.24, -1.2], "species'_gain_of_bader_electrons_with_the_hole": 0.32, "correction_for_the_hole's_images_already_included_eV": 2.46}}, {"line": "C 1s", "atom": "C3", "which_is": "C in C6H18N3Ti, bonded to 3 H and N", "atoms_like_it_with_itself": 6, "bond_lengths_ang": {"H": [1.09, 1.1, 1.1], "N": [1.48]}, "height_over_the_clean_face's_outermost_heavy_atom_ang": 2.6, "binding_energy_eV": {"r²SCAN": 290.83, "HSE06": 290.83, "PBEsol": 290.72}, "shifts": [{"from": "free Ti(NMe2)4's C bonded to 3 H and N (the mean of 8 such atoms, at 290.83 eV in r²SCAN, which lie from 290.77 to 290.88)", "eV": {"r²SCAN": 0.0, "HSE06": -0.02, "PBEsol": -0.08}, "initial-state_part_in_r²SCAN_eV": 1.57, "final-state_part_in_r²SCAN_eV": -1.57}], "in_r²SCAN": {"bader_charge_without_and_with_the_hole_e": [0.26, -0.8], "species'_gain_of_bader_electrons_with_the_hole": 0.23, "range_of_the_like_atoms'_initial-state_shifts_from_this_one_eV": [-0.16, 0.38], "correction_for_the_hole's_images_already_included_eV": 2.58}}, {"line": "N 1s", "atom": "N4", "which_is": "N in C2H6N, bonded to 2 C, and to Ga of the surface", "atoms_like_it_with_itself": 1, "bond_lengths_ang": {"C": [1.44, 1.44], "surface Ga": [1.86]}, "height_over_the_clean_face's_outermost_heavy_atom_ang": 1.6, "binding_energy_eV": {"r²SCAN": 402.25, "HSE06": 402.21, "PBEsol": 402.4}, "shifts": [{"from": "free Ti(NMe2)4's N bonded to 2 C and Ti", "eV": {"r²SCAN": -0.59, "HSE06": -0.68, "PBEsol": -0.6}, "initial-state_part_in_r²SCAN_eV": 0.84, "final-state_part_in_r²SCAN_eV": -1.43}], "in_r²SCAN": {"bader_charge_without_and_with_the_hole_e": [-1.29, -1.21], "species'_gain_of_bader_electrons_with_the_hole": 0.29, "correction_for_the_hole's_images_already_included_eV": 2.47}}, {"line": "N 1s", "atom": "N5", "which_is": "N in C6H18N3Ti, bonded to 2 C and Ti", "atoms_like_it_with_itself": 2, "bond_lengths_ang": {"C": [1.45, 1.45], "Ti": [1.88]}, "height_over_the_clean_face's_outermost_heavy_atom_ang": 2.9, "doubt": "Its energy was slow to settle, probably as electrons drifted into a level that the hole pulls down. So every functional's value may include some or all of that transfer, and a measured line may be split, or lie higher. ", "binding_energy_eV": {"r²SCAN": 403.46, "HSE06": 403.52, "PBEsol": 403.56}, "shifts": [{"from": "free Ti(NMe2)4's N bonded to 2 C and Ti", "eV": {"r²SCAN": 0.63, "HSE06": 0.62, "PBEsol": 0.56}, "initial-state_part_in_r²SCAN_eV": 2.19, "final-state_part_in_r²SCAN_eV": -1.56}], "in_r²SCAN": {"bader_charge_without_and_with_the_hole_e": [-1.23, -1.18], "species'_gain_of_bader_electrons_with_the_hole": 0.35, "range_of_the_like_atoms'_initial-state_shifts_from_this_one_eV": [0.0, 0.06], "correction_for_the_hole's_images_already_included_eV": 2.61}}, {"line": "C 1s", "atom": "C6", "which_is": "C in C2H6N, bonded to 3 H and N", "atoms_like_it_with_itself": 2, "bond_lengths_ang": {"H": [1.09, 1.1, 1.1], "N": [1.44]}, "height_over_the_clean_face's_outermost_heavy_atom_ang": 2.4, "binding_energy_eV": {"r²SCAN": 290.03, "HSE06": 290.0, "PBEsol": 289.98}, "shifts": [{"from": "free Ti(NMe2)4's C bonded to 3 H and N (the mean of 8 such atoms, at 290.83 eV in r²SCAN, which lie from 290.77 to 290.88)", "eV": {"r²SCAN": -0.8, "HSE06": -0.85, "PBEsol": -0.82}, "initial-state_part_in_r²SCAN_eV": 0.62, "final-state_part_in_r²SCAN_eV": -1.42}], "in_r²SCAN": {"bader_charge_without_and_with_the_hole_e": [0.39, -0.76], "species'_gain_of_bader_electrons_with_the_hole": 0.19, "correction_for_the_hole's_images_already_included_eV": 2.58}}, {"line": "Ga 2p3/2", "atom": "Ga7", "which_is": "surface Ga bonded to 3 As, and to N of the species", "atoms_like_it_with_itself": 2, "bond_lengths_ang": {"As": [2.45, 2.52, 2.57], "species N": [1.86]}, "height_over_the_clean_face's_outermost_heavy_atom_ang": -0.1, "binding_energy_eV": {"r²SCAN": 1121.6, "HSE06": 1121.63, "PBEsol": 1121.44}, "shifts": [{"from": "the substrate's own line", "eV": {"r²SCAN": -0.22, "HSE06": -0.2, "PBEsol": -0.22}, "initial-state_part_in_r²SCAN_eV": -0.54, "final-state_part_in_r²SCAN_eV": 0.32}], "in_r²SCAN": {"bader_charge_without_and_with_the_hole_e": [1.02, 1.02], "range_of_the_like_atoms'_initial-state_shifts_from_this_one_eV": [0.0, 0.33], "correction_for_the_hole's_images_already_included_eV": 2.28}}, {"line": "As 3d5/2", "atom": "As8", "which_is": "surface As bonded to 3 Ga, and to Ti of the species", "atoms_like_it_with_itself": 1, "bond_lengths_ang": {"Ga": [2.4, 2.47, 2.57], "species Ti": [2.58]}, "height_over_the_clean_face's_outermost_heavy_atom_ang": -0.2, "binding_energy_eV": {"r²SCAN": 45.71, "HSE06": 45.79, "PBEsol": 45.77}, "shifts": [{"from": "the substrate's own line", "eV": {"r²SCAN": 0.02, "HSE06": 0.05, "PBEsol": 0.01}, "initial-state_part_in_r²SCAN_eV": -0.09, "final-state_part_in_r²SCAN_eV": 0.11}], "in_r²SCAN": {"bader_charge_without_and_with_the_hole_e": [-0.88, -0.88], "correction_for_the_hole's_images_already_included_eV": 2.3}}], "agreement_of_the_functionals": {"shifts_whose_sign_they_agree_on": 5, "shifts_whose_sign_they_disagree_on": 0, "other_shifts_within_0.1_eV_of_zero_in_one_or_more": 3, "their_mean_span": "0.07 eV, or 16% of the shifts' mean size"}, "clean_face's_top_atoms'_binding_energies_in_r²SCAN_eV": ["As bonded to 3 Ga, 0.0 Å deep: 45.49", "Ga bonded to 3 As, 0.7 Å deep: 1122.11"], "structure": {"about": "In Å, with z along the outward normal. The atoms with lines are numbered, and the rest of the species and the slab's nearest atoms follow.", "cell_ang": [[11.98, 0.0, 0.0], [0.0, 11.295, 0.0], [0.0, 0.0, 24.0]], "atoms": ["Ti1 0.00 0.00 0.00", "N2 -0.90 1.91 -0.12", "C3 -0.34 2.85 0.88", "N4 3.20 -3.40 -0.10", "N5 -0.81 -1.15 1.24", "C6 4.38 -3.71 0.68", "Ga7 3.29 -2.63 -1.79", "As8 1.09 -1.31 -1.94", "C 2.33 -0.42 1.91", "N 1.63 0.28 0.85", "C 2.49 1.18 0.11", "H 3.13 -1.04 1.48", "H 2.78 0.29 2.61", "H 1.64 -1.07 2.44", "H 2.84 2.01 0.74", "H 1.95 1.62 -0.74", "H 3.37 0.65 -0.29", "C 2.02 -3.96 0.48", "H 1.80 -3.52 1.47", "H 1.15 -3.79 -0.17", "H 2.09 -5.05 0.61", "H 5.27 -3.25 0.24", "H 4.56 -4.79 0.74", "H 4.28 -3.33 1.71", "C -1.23 -2.54 1.16", "C -1.10 -0.58 2.54", "H -0.95 -2.97 0.20", "H -2.32 -2.63 1.27", "H -0.75 -3.13 1.95", "H -0.73 0.44 2.61", "H -2.18 -0.56 2.74", "H -0.63 -1.16 3.34", "C -2.33 1.74 0.22", "H 0.72 3.02 0.72", "H -0.85 3.82 0.82", "H -0.50 2.46 1.90", "H -2.86 1.21 -0.58", "H -2.45 1.16 1.14", "H -2.80 2.71 0.37", "Ga -0.83 3.02 -1.97", "Ga -0.93 -2.46 -2.54", "As 5.20 -1.09 -1.71", "Ga 1.11 0.09 -3.98", "As 3.13 -4.10 -3.83", "Ga 3.16 3.32 -2.41", "As -2.81 -1.22 -1.80", "As 9.16 4.47 -1.72", "As 1.16 4.45 -1.74", "As 5.15 4.47 -1.71", "Ga 7.11 -2.35 -2.39", "Ga 7.15 3.31 -2.38", "As 3.15 1.45 -3.94", "Ga -2.83 0.06 -3.93"]}, "run_times": ["the ground state of a slab in VASP, in PBEsol and then r²SCAN, with its answer to a field (97 atoms): 1,097 s on 16 vCPUs (AMD EPYC).", "the ground state of a slab in VASP, in PBEsol and then r²SCAN and then HSE06 (97 atoms): 1,545 s on 16 vCPUs (Intel Xeon).", "a core hole of a slab in VASP, in PBEsol and then r²SCAN, 8 runs (97 atoms): 477 to 793 s each on 16 vCPUs (AMD EPYC, Intel Xeon).", "a core hole of a slab in VASP, in PBEsol and then r²SCAN and then HSE06, 8 runs (97 atoms): 892 to 1,428 s each on 16 vCPUs (AMD EPYC, Intel Xeon)."]}